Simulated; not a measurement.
{"formula": "BaCaZn2", "space_group": "Amm2", "property": "relaxed structure and formation energy", "method": {"name": "r²SCAN", "program": "dft", "known_error": "On alloys and other crystals with few anions or none in our tests, it missed measured formation enthalpies by 0.05 eV per atom and volumes by 1.5% on average. Its competing phases and elements may have used any of our builds. Put on one zero, their energies agreed within 0.13 meV per atom in nine of ten, but about one magnetic run in fifty ended in another state."}, "notes": ["A learned potential took the relaxation's first steps, and DFT finished it. No distortion of lower symmetry was looked for, except any that an order of spins or orbitals brings, so the crystal may be unstable against one.", "The hull is built from a list of measured and predicted phases of these elements, in the same method. Most of those were relaxed by a learned potential and then loosely by DFT, which in a few left the potential's cell as it was.", "The states at the Fermi level are averaged over about 0.1 eV.", "A label such as Zn1 counts that element's sites, in the structure's order.", "The formation energy is relative to bcc Ba, fcc Ca and hcp Zn.", "Our list of phases has no other structure of this formula, so none was compared."], "caution": "Some of these results are doubtful; see the notes after them.", "structure": {"cell": {"a": 4.599, "b": 4.642, "c": 11.74}, "sites": [["Ba", "2a", 0, 0, 0], ["Ca", "2b", 0.5, 0, 0.2837], ["Zn", "2a", 0, 0, 0.7098], ["Zn", "2b", 0.5, 0, 0.6116]], "relaxed_in": "r²SCAN", "before_relaxation": {"source": "a calculated one from the Alexandria database", "space_group": "Amm2", "cell": {"a": 4.53, "b": 4.404, "c": 12.809}, "sites": [["Ba", "2a", 0, 0, 0], ["Ca", "2b", 0.5, 0, 0.2845], ["Zn", "2a", 0, 0, 0.718], ["Zn", "2b", 0.5, 0, 0.6102]]}}, "values": {"formation_energy_eV_per_atom": -0.185, "energy_above_hull_meV_per_atom": 54, "cohesive_energy_eV_per_atom": 1.95, "band_gap_eV": 0.0, "states_at_fermi_level_per_eV_per_atom": 0.71, "unenhanced_sommerfeld_coefficient_mJ_per_K2_per_mol_of_atoms": 1.67, "density_g_per_cm3": 4.08, "volume_Å3_per_atom": 31.32, "magnetic_order": "ferromagnetic", "kind_of_order_is_decided_in_this_method": false, "net_moment_μB_per_formula_unit": 0.38, "dimensions_of_bonding": 3, "is_polar": true, "nearest_neighbours_Å": {"Zn–Zn": 2.57, "Ca–Zn": 3.08, "Ba–Zn": 3.38}, "neighbours": {"Ba": "7 Zn (2 at 3.38, 1 at 3.41 and 4 at 3.52 Å) and 6 Ca (2 at 4.05 and 4 at 4.14 Å)", "Ca": "7 Zn (2 at 3.08, 4 at 3.38 and 1 at 3.85 Å) and 6 Ba (2 at 4.05 and 4 at 4.14 Å)", "Zn1": "2 Zn at 2.57 Å (127° apart), 4 Ca at 3.38 Å and 3 Ba (2 at 3.38 and 1 at 3.41 Å)", "Zn2": "2 Zn at 2.57 Å (127° apart), 3 Ca (2 at 3.08 and 1 at 3.85 Å) and 4 Ba at 3.52 Å"}, "lowest_mixture_of_other_formulas": [{"formula": "CaZn2", "space_group": "Imma", "share_of_atoms": 0.75, "formation_energy_eV_per_atom": -0.318, "structure_is_from": "the Materials Project"}, {"formula": "Ba", "share_of_atoms": 0.25}], "energy_above_that_mixture_meV_per_atom": 54}, "notes_on_the_results": {"notes": ["The magnetic order is undecided, since no order with opposed spins was tried. DFT often gives a metal weak moments that the real one lacks, so this one's may not be real."]}, "run_times": {"relaxation_and_ground_state": ["The learned potential PET-MAD, first guess at the structure, which DFT may not use (4 atoms): 12 s on 4 vCPUs (Intel Xeon).", "r²SCAN single point, 4 runs (4 atoms): from 7 s (256 k-points, light settings) to 18 s (75 k-points, spin-polarised) on 4 vCPUs (Intel Xeon), summing to 58 s.", "r²SCAN relaxation, 4 runs (4 atoms): from 11 s (288 k-points, spin-polarised, 2 steps) to 83 s (1,600 k-points, spin-polarised, 5 steps) on 16 vCPUs, summing to 2.2 min.", "r²SCAN single point with band energies (4 atoms, 1,600 k-points, bands at 268 k-points, spin-polarised): 59 s on 16 vCPUs (Intel Xeon).", "Together these used 56 vCPU-minutes."]}}